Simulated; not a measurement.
{"material": "amorphous Ta₇₄Si₂₆", "nominal_atomic_percent": {"Si": 26.0, "Ta": 74.0}, "how_its_cells_were_made": "The learned potential PET-MAD-S 1.6 cooled 6 melts of about 100 atoms (starting temperature 3200 to 3400 K) at 36 to 38 K/ps, with its pressure corrected to DFT's, to 45% of their starting temperature, and then to 300 K in a few ps. VASP, in r²SCAN at one k-point, without spin, then relaxed each glass's atoms and volume at 0 K. So fast a quench leaves more disorder than a real glass has, and the composition may really crystallise or unmix.", "cells": 6, "density": {"method": "The volume that VASP's r²SCAN gave after the learned potential's quench.", "known_error": "Against 31 measured amorphous metals it was 3% high on average, and its root-mean-square error in a change was 9%.", "g_per_cm3": 13.7}, "resistivity": {"method": "Calculated by the Kubo–Greenwood formula, in r²SCAN without spin, by our plane-wave PAW DFT code, at 500 eV on a shifted 3×3×3 mesh. The formula's delta function is broadened to a half-width of 0.1 eV at 1/e of its height. The cells' conductivities are averaged over the axes and then over the cells. The structure is VASP's relaxed one, with no thermal motion, so the temperature enters only by the Fermi function. Spin–orbit coupling, localisation beyond the cell, and a real sample's impurities, voids and surfaces are left out.", "known_error": "It narrowly missed our bar on 93 measured amorphous metals with under 40% of Mn, Fe and Co. It was about 10% low on average, and the root-mean-square error of the logarithm was 26% (32% among films), against 53% for one constant. By a split made afterwards, the 71 that are based on transition metals give 21% against 28%, with 83% of clearly different pairs in the right order, where our bar is 85%. All ten that measure over 300 µΩ cm came out at 0.4 to 0.7 of that. Only one of the 93 held nitrogen, and none was a boride or phosphide of an early transition metal.", "numerical_tests": "In tests on other cells, a 4×4×4 mesh moved seven resistivities by −2 to +7%. In PBEsol, 200 atoms moved three glasses' by about 1%, and raised a better conductor's by 19%. Our own sum on VASP's matrix elements agreed within 3% in three cells, in r²SCAN and PBEsol.", "cautions": ["Some of these results are doubtful; see the notes after them."], "at_300_k_microohm_cm": 192.0, "its_standard_error_over_the_cells": 6.0, "by_cell_microohm_cm": {"1": 202.0, "2": 174.0, "3": 201.0, "4": 205.0, "5": 173.0, "6": 200.0}, "at_other_broadenings_microohm_cm": {"0.05 eV": 203.0, "0.2 eV": 185.0, "0.4 eV": 175.0}, "notes_on_the_results": {"cautions": ["In cells 1, 2, 3, 4 and 6, the program found no broadening at which the conductivity is level at 300 K.", "Among the checked alloys that were calculated at 100 to 200 µΩ cm, one constant did as well as this method (22%), so a small difference from another such alloy may not be real."]}}, "thermal_conductivity": {"method": "The electrons' part is from the same Kubo–Greenwood sums, in r²SCAN without spin, by our plane-wave PAW DFT code. The vibrations' part is by the harmonic theory of Allen and Feldman, in r²SCAN without spin, by our plane-wave PAW DFT code. That relaxed the atoms of cells 1 and 2 again, and found the force constants by perturbation theory, at 500 eV and Γ with the levels smeared by 0.2 eV. They were interpolated to 4×4×4 wavevectors, and the theory's delta function was given a standard deviation of 0.47 to 0.48 meV. The structure is frozen at every temperature. Anharmonicity and the long free paths of sound waves are left out.", "known_error": "It failed our check on 17 totals from laboratories, with a root-mean-square error of the logarithm of 44%, against 42% for a guess from one resistivity for all. Without one paper's three Fe–Sn films, whose values are indirect, those are 27 and 39%. By a split made afterwards, the seven non-magnetic ones, all bulk glasses of Zr or Pd, give 9 and 15%, but are too few to judge by. The electrons' part has the resistivity's error. In five non-magnetic glasses the vibrations' part was 0.4 to 0.8 of what the measured total leaves after the Wiedemann–Franz law. Only room temperature was compared.", "cautions": ["Some of these results are doubtful; see the notes after them."], "total_at_300_k_w_per_m_k": 4.28, "electrons_part_at_300_k_w_per_m_k": 3.81, "their_lorenz_number_v2_per_k2": 2.43e-08, "vibrations_part_at_300_k_w_per_m_k": 0.47, "total_by_temperature_w_per_m_k": {"100 K": 1.68, "150 K": 2.35, "200 K": 3.0, "250 K": 3.64, "300 K": 4.28, "400 K": 5.58, "500 K": 6.91, "600 K": 8.27}, "notes_on_the_results": {"cautions": ["In cell 1, some interpolated modes away from Γ are imaginary, and are left out."]}}, "thermopower": {"method": "The same Kubo–Greenwood sums, in r²SCAN without spin, by our plane-wave PAW DFT code.", "known_error": "It isn't converged in the mesh or the broadening, and halving or doubling that flipped its sign in about a third of 270 alloys. In three papers' nine glasses, eight of them based on Ca or Ga, its sign was right, and its root-mean-square error was 4 µV/K, against 6 for guessing zero. It didn't follow their changes with composition.", "at_300_k_microvolt_per_k": 1.5, "its_standard_error_over_the_cells": 1.0, "at_other_broadenings_microvolt_per_k": {"0.05 eV": 8.3, "0.2 eV": -0.8}}, "density_of_states": {"method": "Our sums over the same levels, in r²SCAN without spin, by our plane-wave PAW DFT code, each broadened by exp(−x²/s²) with s = 0.15 eV, and counting both spins.", "known_error": "It wasn't checked against measurements. A measured Sommerfeld coefficient is larger than the bare one, by the electrons' coupling to vibrations and spins.", "at_the_fermi_level_per_ev_and_atom": 0.56, "bare_sommerfeld_coefficient_mj_per_k2_and_mole_of_atoms": 1.3, "by_depth_below_the_fermi_level_per_ev_and_atom": {"0.5 eV": 0.73, "1 eV": 0.89, "1.5 eV": 0.99, "2 eV": 0.98, "2.5 eV": 0.87, "3 eV": 0.75, "3.5 eV": 0.65, "4 eV": 0.55, "4.5 eV": 0.44, "5 eV": 0.39, "5.5 eV": 0.36, "6 eV": 0.33, "6.5 eV": 0.23, "7 eV": 0.01, "7.5 eV": 0.0, "8 eV": 0.08}}, "thermodynamics": {"method": "Our harmonic sums over the modes of cells 1 and 2, in r²SCAN without spin, by our plane-wave PAW DFT code, at constant volume and with no part for electrons or spins.", "known_error": "They weren't checked against measurements. They leave out anharmonicity, expansion, the glass transition and the configurational entropy.", "heat_capacity_j_per_g_k": {"100 K": 0.109, "150 K": 0.135, "200 K": 0.15, "250 K": 0.158, "300 K": 0.163, "400 K": 0.169, "500 K": 0.171, "600 K": 0.173}, "vibrational_entropy_at_300_k_j_per_k_and_mole_of_atoms": 33.8, "zero_point_energy_mev_per_atom": 33.8}, "run_times": ["r²SCAN ground state and Kubo–Greenwood sums in our DFT code, 6 runs (100 atoms): 239 to 276 s each on 16 vCPUs (AMD EPYC).", "r²SCAN relaxation, perturbation theory and Allen–Feldman sums in our DFT code, 2 runs (100 atoms): 595 to 655 s each on 16 vCPUs (AMD EPYC)."]}